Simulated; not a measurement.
{"formula": "AgPbMgCl5", "space_group": "C2/c", "property": "Bader charges", "method": {"name": "r²SCAN+rVV10, with Bader's analysis of the density", "program": "our DFT code", "known_error": "In our tests on over 100 crystals, our DFT code's and VASP's mean charges of an element differed by 0.01 e in the median, and by about 0.3 e at most, in perchlorates, where our DFT code's match a calculation with all the electrons."}, "notes": ["A Bader charge is not an oxidation state: in a salt it's usually smaller, and in an alloy it also counts how the atoms share the space.", "Our own script averages the atoms' charges, and gives any maximum of the density on a bond between two like atoms of a non-metal or metalloid to those atoms.", "The values leave out spin–orbit coupling.", "The remaining notes are on the crystal's structure and ground state.", "r²SCAN+rVV10 puts Cu's and Ag's filled d levels too high, so such a compound's gap is typically 1 to 2 eV too narrow, and can close.", "With spin–orbit coupling a gap in r²SCAN+rVV10 is usually too narrow, so it needn't be nearer the real one than the gap without."], "caution": "The crystal's structure or ground state is in some doubt; see the notes after the results.", "structure": {"cell": {"a": 9.303, "b": 10.022, "c": 9.622, "beta": 112.56}, "sites": [["Ag", "4e", 0, -0.0158, 0.25], ["Pb", "4e", 0, 0.421, 0.25], ["Mg", "4c", 0.25, 0.25, 0], ["Cl", "4e", 0, 0.7257, 0.25], ["Cl", "8f", 0.0727, 0.1891, 0.1161], ["Cl", "8f", 0.2943, 0.012, 0.9468]], "relaxed_in": "r²SCAN+rVV10", "starting_structure": "a calculated one from the Alexandria database"}, "values": {"mean_charges_e": {"Ag": 0.62, "Pb": 1.37, "Mg": 1.74, "Cl": -0.75}, "mean_basin_volumes_Å3": {"Ag": 20.9, "Pb": 25.7, "Mg": 5.5, "Cl": 29.9}}, "ground_state": {"method": "r²SCAN+rVV10", "program": "our DFT code", "energy_above_hull_meV_per_atom": 95, "magnetic_order": "none"}, "notes_on_the_results": {"notes": ["The basins leave out 3% of the cell, where the density is under 0.001 electrons per bohr³.", "The remaining notes are on the crystal's structure and ground state.", "The crystal's relaxation moved far from the starting structure."]}, "run_times": {"this_property": ["Our DFT code, r²SCAN+rVV10 single point with Bader charges (16 atoms, 96 k-points): 14 s on 16 vCPUs (Intel Xeon)."]}}